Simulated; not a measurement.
{"material": "amorphous SiO₂/largely crystalline HfO₂ with an oxide layer of 75% Ti and 25% Be", "family": "dipole layers between amorphous silica and largely crystalline hafnia", "design": {"dopant": "Ti", "codopant": "Be", "share": 25}, "added_cations_1e14_per_cm2": {"Be": 1.81, "Ti": 5.44}, "method": "Learned potentials made this structure. NEP89 quenched the two films, and PET-MAD relaxed them, and then, with every mass set to 25 u, melted the middle of the stack at 5000 K, held it at 3200 K for 4.5 ps, cooled it to 1400 K in 9 ps and then to 100 K, and relaxed it. r²SCAN at 500 eV (PAW, Γ point, dipole correction) then relaxed it for up to 12 steps, towards 0.12 eV/Å. Atoms tagged 0 stayed where the potentials put them, and those tagged 2 moved as one body. The undoped stacks' and crystalline oxides' values were calculated beforehand in the DFT code, with the same PAW files. A threshold shift is the vacuum step of a blank, which is the same stack with a layer of HfO₂, less this stack's.", "check_against_measurements": "This method missed its check: for six elements, differences between mean shifts were 0.32 V off, where 0.25 was allowed and predicting no change gives 0.44. That supports a large change's direction, and not its size. The other quantities are unchecked. No measured shift was compared for Be. Measured with Ti alone, in other stacks: about +0.25 V for 1 nm of its oxide (Maeng et al., Applied Physics Letters 96, 082905, 2010).", "limits": "There is no silicon channel, gate metal or fixed charge, and the layer was put at the interface by hand. The potentials have no explicit long-range electrostatics. PET-MAD's energies favour large dipoles more than r²SCAN's do, so it probably exaggerates differences between layers. The slab's free faces can set its gap. The melt's height is fixed by an assumed volume for each oxide, which the added thickness mostly repeats.", "note": "This is one small glass. Its step scatters from glass to glass by 0.6 to 1.2 V, depending on the layer, so only the mean of many is a prediction. A state's shares are as the DFT code divides it among the atoms, and another division would give other shares.", "zero_of_the_shifts": "The blank only adds HfO₂ to HfO₂, which should shift nothing, yet its vacuum step lies 0.26 ± 0.05 V from that of the stack with no layer, for an unknown cause. So the zero of these shifts is unsure by about that much, and those from the blank were mostly more negative than the measured ones. This layer's mean shift is negative from the blank and positive from the stack with no layer, so the calculation doesn't show which way it moves a threshold.", "threshold_shift_of_all_cells_V": {"mean": -0.066, "standard_error": 0.066, "cells": 126, "mean_from_the_stack_with_no_layer": 0.199}, "r2SCAN": {"vacuum_step_hafnia_less_silica_eV": -1.597, "slab_gap_eV": 3.331, "highest_filled_state_shares": {"O": 0.94, "Si": 0.0, "Hf": 0.06, "Ti": 0.0, "Be": 0.0}, "lowest_empty_state_shares": {"O": 0.2, "Si": 0.0, "Hf": 0.03, "Ti": 0.78, "Be": 0.0}, "threshold_shift_V": 0.506, "largest_force_left_eV_per_angstrom": 0.041, "dopants": {"Be": {"effective_coordination_number": 2.94, "oxygen_bond_angstrom": 1.536, "share_of_its_oxygens_on_Si": 0.33, "share_of_its_oxygens_on_Hf": 0.67}, "Ti": {"effective_coordination_number": 4.08, "oxygen_bond_angstrom": 1.85, "share_of_its_oxygens_on_Si": 0.23, "share_of_its_oxygens_on_Hf": 0.73}}, "Si_O_Si_bridges": 43, "oxygens_on_one_Si": 10, "O_O_bonds": 0}, "structure_from_the_learned_potentials": {"cell_angstrom": [10.5, 10.5, 29.0], "elements": "O O O Si O O Si Si O O O O O O Si O O Si Si O O O Si O O Si Si Si Si O O O Si Si O O O O O O O O O Si O Si O O O O O O Si Si Si O Si O Si O Si O O Si O Si Si O O O O O O O Hf Hf O O O Hf O O O Hf O Hf Hf O O O O Hf O Hf O O Hf O Hf O Hf O O Hf O Hf O O O O O O Hf O O O O Hf Hf Hf O O O O O Hf O Hf O O O Hf Hf Hf O O Hf O Hf O O O O O Ti Ti O Ti Be O Ti O O Be O O O O O O O Ti O O Ti O", "tags": "0101010001001100011110011111000000101000011100110011001110000000111100112121111221111222211111112111122221221222211122112221111212112112212211211111111111111111111111", "positions_angstrom": [[1.491, 1.993, 8.931], [2.279, 4.027, 10.368], [9.067, 2.102, 5.425], [4.63, 10.299, 13.509], [9.126, 8.83, 7.582], [1.48, 5.894, 11.816], [10.117, 4.784, 8.306], [3.852, 3.66, 6.594], [1.049, 8.034, 7.649], [5.196, 8.517, 10.142], [8.272, 7.332, 5.582], [5.706, 0.946, 8.152], [7.214, 2.294, 9.758], [0.562, 10.081, 8.954], [5.2, 6.271, 7.208], [8.322, 10.027, 5.387], [3.523, 3.583, 8.154], [0.791, 0.856, 9.873], [0.944, 4.549, 11.104], [0.541, 3.566, 12.335], [6.51, 6.171, 12.9], [2.605, 4.09, 5.681], [10.39, 8.672, 8.585], [1.778, 0.616, 11.145], [7.211, 6.573, 10.396], [7.219, 2.82, 11.312], [8.62, 0.34, 11.205], [7.696, 5.9, 11.766], [1.323, 4.971, 6.056], [8.034, 4.657, 5.778], [4.728, 7.453, 6.202], [4.507, 6.543, 8.656], [7.152, 0.854, 8.903], [3.943, 8.838, 6.498], [2.648, 7.705, 10.256], [4.949, 4.838, 6.504], [10.295, 4.744, 9.926], [9.481, 3.463, 7.602], [6.614, 1.457, 5.706], [8.233, 0.871, 7.684], [0.058, 4.29, 5.316], [7.596, 10.258, 10.017], [3.069, 2.449, 12.635], [3.946, 7.934, 9.322], [1.112, 4.947, 7.684], [1.286, 8.006, 6.037], [9.841, 1.164, 10.517], [3.801, 1.921, 10.136], [4.82, 10.1, 6.072], [6.773, 6.34, 7.469], [7.949, 4.282, 11.571], [9.949, 7.935, 9.954], [9.26, 3.594, 5.985], [5.319, 1.043, 6.561], [2.776, 2.9, 9.354], [3.502, 7.458, 12.721], [3.218, 1.276, 11.492], [9.29, 6.03, 7.667], [9.034, 8.709, 5.958], [0.013, 8.662, 5.308], [8.076, 6.075, 6.586], [2.578, 8.879, 5.648], [1.52, 6.485, 5.559], [8.101, 0.973, 6.061], [5.878, 9.259, 13.537], [2.176, 7.352, 11.771], [9.857, 8.074, 11.587], [0.873, 8.268, 12.16], [3.565, 8.89, 8.077], [4.25, 2.17, 6.165], [4.218, 0.121, 11.992], [7.879, 1.491, 12.09], [6.871, 5.345, 22.985], [6.113, 8.809, 18.437], [4.159, 5.582, 23.085], [4.372, 8.289, 19.556], [1.258, 1.552, 14.567], [9.187, 3.24, 15.806], [2.524, 3.657, 19.806], [4.275, 1.679, 23.124], [8.183, 0.23, 23.127], [3.333, 8.491, 17.981], [5.172, 3.566, 19.631], [9.463, 8.808, 19.327], [4.114, 5.167, 14.024], [6.94, 7.272, 22.299], [1.377, 3.538, 21.516], [5.237, 7.295, 23.518], [10.457, 3.462, 23.104], [7.32, 5.145, 17.152], [3.247, 3.171, 15.02], [4.907, 3.228, 13.702], [2.171, 10.128, 16.553], [1.123, 0.328, 18.103], [8.133, 1.367, 20.837], [7.217, 2.299, 17.76], [9.533, 9.052, 22.92], [2.446, 0.857, 19.607], [3.832, 5.16, 19.353], [7.565, 7.893, 15.798], [8.712, 2.215, 19.143], [7.999, 8.03, 23.692], [8.286, 6.155, 21.154], [9.149, 5.082, 22.679], [5.666, 1.928, 21.692], [3.109, 1.204, 15.694], [2.689, 2.088, 22.043], [4.869, 5.369, 21.27], [7.935, 3.935, 19.99], [2.305, 4.994, 22.522], [2.954, 10.471, 23.284], [8.458, 8.985, 21.21], [6.361, 3.85, 21.537], [5.01, 7.237, 15.445], [3.3, 9.353, 20.988], [8.159, 0.07, 18.675], [10.232, 6.742, 23.165], [4.148, 8.908, 22.754], [6.676, 7.032, 17.413], [6.253, 0.255, 17.779], [4.606, 3.629, 23.599], [5.467, 10.489, 23.245], [7.994, 3.269, 22.583], [9.955, 1.47, 17.593], [2.921, 6.759, 20.188], [3.991, 2.014, 19.136], [5.27, 6.518, 18.825], [9.36, 1.774, 22.462], [4.481, 1.489, 17.271], [0.181, 0.324, 23.072], [8.324, 7.167, 18.548], [9.232, 5.58, 19.446], [6.803, 0.089, 21.619], [3.365, 8.473, 16.034], [0.357, 10.122, 19.886], [2.852, 7.322, 22.98], [1.662, 0.192, 21.551], [7.804, 0.11, 16.132], [1.269, 6.799, 21.773], [5.774, 8.743, 21.351], [0.106, 2.036, 20.844], [0.02, 5.035, 21.071], [0.811, 8.768, 21.888], [5.376, 0.572, 19.596], [6.841, 9.357, 15.199], [7.473, 3.546, 16.365], [10.033, 3.974, 18.328], [2.822, 5.12, 15.688], [6.398, 7.724, 10.152], [5.343, 9.707, 16.198], [0.215, 3.179, 16.788], [2.325, 6.859, 15.566], [9.057, 6.768, 12.171], [8.999, 0.06, 17.224], [1.833, 2.131, 17.184], [6.354, 3.489, 14.992], [9.07, 9.478, 11.974], [0.041, 7.158, 19.824], [5.756, 3.029, 11.951], [10.109, 9.45, 17.509], [4.894, 1.227, 14.303], [1.577, 3.051, 13.815], [1.119, 4.266, 15.417], [3.353, 9.84, 14.419], [4.946, 6.76, 13.672], [3.384, 4.944, 17.341]]}, "structure_after_r2SCAN": {"cell_angstrom": [10.5, 10.5, 29.0], "elements": "O O O Si O O Si Si O O O O O O Si O O Si Si O O O Si O O Si Si Si Si O O O Si Si O O O O O O O O O Si O Si O O O O O O Si Si Si O Si O Si O Si O O Si O Si Si O O O O O O O Hf Hf O O O Hf O O O Hf O Hf Hf O O O O Hf O Hf O O Hf O Hf O Hf O O Hf O Hf O O O O O O Hf O O O O Hf Hf Hf O O O O O Hf O Hf O O O Hf Hf Hf O O Hf O Hf O O O O O Ti Ti O Ti Be O Ti O O Be O O O O O O O Ti O O Ti O", "tags": "0101010001001100011110011111000000101000011100110011001110000000111100112121111221111222211111112111122221221222211122112221111212112112212211211111111111111111111111", "positions_angstrom": [[1.491, 1.993, 8.931], [2.315, 3.998, 10.376], [9.067, 2.102, 5.425], [4.66, 10.076, 13.427], [9.126, 8.83, 7.582], [1.412, 5.847, 11.776], [10.117, 4.784, 8.306], [3.852, 3.66, 6.594], [1.049, 8.034, 7.649], [5.218, 8.525, 10.107], [8.272, 7.332, 5.582], [5.706, 0.946, 8.152], [7.209, 2.286, 9.761], [0.54, 10.1, 8.882], [5.2, 6.271, 7.208], [8.322, 10.027, 5.387], [3.523, 3.583, 8.154], [0.802, 0.83, 9.84], [0.946, 4.477, 11.081], [0.554, 3.447, 12.273], [6.487, 6.025, 12.859], [2.605, 4.09, 5.681], [10.39, 8.672, 8.585], [1.824, 0.483, 11.055], [7.223, 6.556, 10.384], [7.243, 2.789, 11.32], [8.645, 0.32, 11.204], [7.7, 5.859, 11.743], [1.323, 4.971, 6.056], [8.034, 4.657, 5.778], [4.728, 7.453, 6.202], [4.507, 6.543, 8.656], [7.152, 0.854, 8.903], [3.943, 8.838, 6.498], [2.664, 7.688, 10.266], [4.949, 4.838, 6.504], [10.297, 4.698, 9.918], [9.481, 3.463, 7.602], [6.614, 1.457, 5.706], [8.233, 0.871, 7.684], [0.058, 4.29, 5.316], [7.617, 10.26, 10.011], [3.081, 2.248, 12.598], [3.953, 7.934, 9.321], [1.112, 4.947, 7.684], [1.286, 8.006, 6.037], [9.875, 1.137, 10.529], [3.822, 1.862, 10.099], [4.82, 10.1, 6.072], [6.773, 6.34, 7.469], [7.975, 4.25, 11.534], [9.979, 7.934, 9.961], [9.26, 3.594, 5.985], [5.319, 1.043, 6.561], [2.797, 2.872, 9.353], [3.464, 7.286, 12.711], [3.26, 1.129, 11.42], [9.29, 6.03, 7.667], [9.034, 8.709, 5.958], [0.013, 8.662, 5.308], [8.076, 6.075, 6.586], [2.578, 8.879, 5.648], [1.52, 6.485, 5.559], [8.101, 0.973, 6.061], [5.901, 9.037, 13.424], [2.144, 7.281, 11.752], [9.857, 8.052, 11.594], [0.874, 8.223, 12.179], [3.565, 8.89, 8.077], [4.25, 2.17, 6.165], [4.266, -0.021, 11.918], [7.923, 1.476, 12.091], [6.678, 4.776, 22.843], [5.929, 8.295, 18.266], [3.966, 5.013, 22.943], [4.188, 7.788, 19.392], [1.178, 1.24, 14.403], [9.061, 2.765, 15.704], [2.399, 3.112, 19.704], [4.083, 1.11, 22.982], [7.99, -0.338, 22.985], [3.127, 8.199, 17.855], [5.051, 3.053, 19.487], [9.37, 8.258, 19.221], [3.984, 4.855, 13.909], [6.748, 6.704, 22.156], [1.184, 2.969, 21.374], [5.044, 6.726, 23.376], [10.264, 2.893, 22.962], [7.5, 4.682, 17.383], [3.16, 2.854, 14.983], [4.879, 2.978, 13.723], [2.009, 9.74, 16.285], [1.03, -0.213, 17.949], [7.941, 0.79, 20.711], [7.137, 1.78, 17.648], [9.34, 8.484, 22.778], [2.294, 0.344, 19.479], [3.661, 4.64, 19.246], [7.471, 7.357, 15.725], [8.659, 1.639, 19.077], [7.807, 7.462, 23.549], [8.093, 5.586, 21.012], [8.956, 4.513, 22.537], [5.473, 1.36, 21.549], [3.015, 0.865, 15.588], [2.497, 1.52, 21.901], [4.676, 4.8, 21.128], [7.817, 3.331, 19.893], [2.112, 4.426, 22.38], [2.761, 9.902, 23.142], [8.265, 8.417, 21.068], [6.168, 3.282, 21.395], [4.938, 6.894, 15.342], [3.114, 8.816, 20.851], [8.059, -0.474, 18.544], [10.039, 6.173, 23.022], [3.956, 8.34, 22.612], [6.56, 6.551, 17.338], [6.157, -0.226, 17.656], [4.413, 3.06, 23.457], [5.274, 9.921, 23.103], [7.801, 2.7, 22.441], [9.858, 0.928, 17.456], [2.767, 6.254, 20.046], [3.887, 1.461, 19.1], [5.056, 6.01, 18.624], [9.168, 1.205, 22.319], [4.348, 1.004, 17.216], [-0.012, -0.244, 22.93], [8.097, 6.768, 18.554], [8.966, 5.031, 19.256], [6.61, -0.48, 21.477], [3.275, 8.156, 15.893], [0.226, 9.618, 19.758], [2.659, 6.754, 22.838], [1.47, -0.376, 21.409], [7.751, -0.418, 16.024], [1.076, 6.231, 21.631], [5.581, 8.174, 21.209], [-0.128, 1.518, 20.663], [-0.178, 4.465, 20.924], [0.618, 8.2, 21.745], [5.271, -0.009, 19.489], [6.796, 8.854, 15.101], [7.432, 3.14, 16.407], [9.943, 3.416, 18.232], [2.657, 4.771, 15.607], [6.401, 7.706, 10.154], [5.275, 9.302, 16.054], [0.101, 2.67, 16.69], [2.254, 6.53, 15.447], [9.037, 6.754, 12.174], [8.918, -0.476, 17.129], [1.713, 1.664, 17.077], [6.209, 3.361, 15.129], [9.079, 9.455, 11.97], [-0.126, 6.567, 19.666], [5.793, 2.963, 11.998], [10.028, 8.904, 17.395], [4.892, 0.978, 14.274], [1.52, 2.771, 13.735], [0.986, 3.882, 15.359], [3.361, 9.575, 14.286], [4.851, 6.43, 13.591], [3.17, 4.538, 17.251]]}, "run_times": ["melt and quench of 2 cells with the learned potential PET-MAD, 64 runs (166 atoms): 2,324 to 5,666 s each on 4 vCPUs (AMD EPYC, Intel Xeon).", "r²SCAN relaxation, 128 runs (166 atoms): 115 to 806 s each on 16 vCPUs (AMD EPYC, Intel Xeon).", "HSE06 single point, 4 runs (166 atoms): 637 to 804 s each on 16 vCPUs (AMD EPYC, Intel Xeon)."]}